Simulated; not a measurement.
{"formula": "Ce2Ir5B4", "space_group": "Fmmm", "property": "Bader charges", "method": {"name": "r²SCAN, with Bader's analysis of the density", "program": "our DFT code", "known_error": "In our tests on over 100 crystals, our DFT code's and VASP's mean charges of an element differed by 0.01 e in the median, and by about 0.3 e at most, in perchlorates, where our DFT code's match a calculation with all the electrons."}, "notes": ["Sites are numbered by element in the order of the structure's list, and are given only where an element's atoms differ by 0.05 e or more.", "A Bader charge is not an oxidation state: in a salt it's usually smaller, and in an alloy it also counts how the atoms share the space.", "Our own script averages the atoms' charges, and gives any maximum of the density on a bond between two like atoms of a non-metal or metalloid to those atoms.", "Electrons between the atoms, as in an electride, count as an atom's unless the density has a maximum there.", "The values leave out spin–orbit coupling.", "The remaining notes are on the crystal's structure and ground state.", "r²SCAN leaves the 4f electron of trivalent Ce at the Fermi level, which can make an insulator a metal. A partly filled 4f shell has several states in r²SCAN, and a calculation can end in one that is up to 0.1 eV per atom above the lowest.", "r²SCAN can give a metal moments that are too large, or that the real one lacks, and can choose the wrong order."], "values": {"mean_charges_e": {"Ce": 1.57, "Ir": -0.66, "B": 0.04}, "charges_of_unlike_sites_e": {"Ir1": -0.76, "Ir2": -0.47, "Ir3": -0.79}, "mean_basin_volumes_Å3": {"Ce": 18.3, "Ir": 17.6, "B": 7.7}}, "structure": {"cell": {"a": 5.523, "b": 9.952, "c": 11.325}, "sites": [["Ce", "8i", 0, 0, 0.3614], ["Ir", "4a", 0, 0, 0], ["Ir", "8e", 0.25, 0.25, 0], ["Ir", "8f", 0.25, 0.25, 0.25], ["B", "16m", 0, 0.1586, 0.1317]], "relaxed_in": "r²SCAN", "starting_structure": "a calculated one from the Alexandria database"}, "ground_state": {"method": "r²SCAN", "program": "our DFT code", "energy_above_hull_meV_per_atom": 0, "magnetic_order": "ferromagnetic"}, "run_times": {"this_property": ["Our DFT code, r²SCAN single point with Bader charges (11 atoms, 768 k-points, spin-polarised): 43 s on 16 vCPUs (AMD EPYC)."]}}